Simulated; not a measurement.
{"formula": "TlScSn2Br8", "space_group": "P-1", "property": "orbital make-up of the electronic states", "method": {"name": "r²SCAN+rVV10, with Löwdin's projections of the states", "program": "our DFT code", "known_error": "In our tests on 61 crystals, our DFT code and VASP agreed within 0.05 eV on a centre and 1 point on a share nine times in ten, but another choice of orbitals often changes a share by 10 to 60% of itself, and typically moves a centre by 0.1 eV, or by 0.3 for an early metal's d and 0.7 for a metal's p."}, "notes": ["Our DFT code projects the states on free atoms' orbitals, made orthogonal by Löwdin's method, and our own script averages over energy, so counts and shares are approximate.", "A shell's centre is the mean energy of the middle 80% of its filled states, over all its element's atoms, and its marks are the means around their 10% and 90% points. Its count includes its share of the bonds, so a formally empty shell has one too.", "Energies are from the valence-band top, and states are counted down to −17 eV. A shell may have gaps between its marks, so its centre is a mean and needn't be a level. Weight in a distant band can pull a mark far out, and the centre too.", "The shares of the highest filled and the lowest empty state are means over any states that are degenerate with them. Those within 0.3 eV can differ, since a flatter band nearby can outweigh that state.", "The rest of the states lies in shells that aren't named, such as most elements' outer s, or in no orbital, as between the atoms. Most metals' empty p shells aren't projected on, so their neighbours' counts and shares take in part of that weight.", "The d shell of Sc is wide enough to take in part of the neighbours' states, so its weight in the filled states can be too high.", "These states are calculated without spin–orbit coupling, which would split Br 4p, Sn 5p and Tl 6p.", "The remaining notes are on the crystal's structure and ground state.", "The gap of a halide in r²SCAN+rVV10 is typically 25 to 35% too narrow, by our tests."], "caution": "The crystal's structure or ground state is in some doubt; see the notes after the results.", "values": {"filled_shells": {"Tl 6s": {"electrons_per_atom": 2.0, "centre_eV": -3.64, "lower_mark_eV": -4.8, "upper_mark_eV": -0.7}, "Tl 6p": {"electrons_per_atom": 0.8, "centre_eV": null, "lower_mark_eV": null, "upper_mark_eV": -1.4}, "Sc 3d": {"electrons_per_atom": 1.5, "centre_eV": null, "lower_mark_eV": null, "upper_mark_eV": -1.1}, "Sn 5s": {"electrons_per_atom": 1.9, "centre_eV": -4.92, "lower_mark_eV": -7.2, "upper_mark_eV": -0.5}, "Sn 5p": {"electrons_per_atom": 1.5, "centre_eV": null, "lower_mark_eV": null, "upper_mark_eV": -1.0}, "Br 4p": {"electrons_per_atom": 5.4, "centre_eV": -2.02, "lower_mark_eV": -3.8, "upper_mark_eV": -0.7}}, "shares_within_0.3_eV_of_the_valence_band_top_percent": {"Br 4p": 70, "Sn 5s": 18, "Sn 5p": 5, "Tl 6s": 4, "Sc 3d": 1, "the rest": 1}, "shares_within_0.3_eV_of_the_conduction_band_bottom_percent": {"Sc 3d": 68, "Sn 5p": 18, "Br 4p": 7, "Tl 6p": 2, "the rest": 4}, "shares_of_the_highest_filled_state_percent": {"Br 4p": 71, "Sn 5s": 18, "Tl 6s": 9, "Sn 5p": 2, "the rest": 1}, "shares_of_the_lowest_empty_state_percent": {"Sc 3d": 48, "Sn 5p": 38, "Br 4p": 5, "Tl 6p": 2, "the rest": 7}}, "structure": {"cell": {"a": 6.378, "b": 7.3, "c": 8.37, "alpha": 88.19, "beta": 104.99, "gamma": 85.7}, "sites": [["Tl", "1a", 0, 0, 0], ["Sc", "1b", 0, 0, 0.5], ["Sn", "2i", 0.5316, 0.4189, 0.2648], ["Br", "2i", 0.1515, 0.2895, 0.3884], ["Br", "2i", 0.2233, 0.782, 0.35], ["Br", "2i", 0.3463, 0.951, 0.7709], ["Br", "2i", 0.2443, 0.4049, -0.038]], "relaxed_in": "r²SCAN+rVV10", "starting_structure": "a calculated one from the Alexandria database"}, "ground_state": {"method": "r²SCAN+rVV10", "program": "our DFT code", "energy_above_hull_meV_per_atom": 50, "magnetic_order": "none"}, "notes_on_the_results": {"notes": ["Part of Tl 6p lies far down, among the s bands, which pull its lower mark down to −14.6 eV, and can pull its centre too, which comes out at −4.81 eV, so neither is given as a value.", "Part of Sc 3d lies far down, among the s bands, which pull its lower mark down to −9.5 eV, and can pull its centre too, which comes out at −2.62 eV, so neither is given as a value.", "Part of Sn 5p lies far down, among the s bands, which pull its lower mark down to −13.7 eV, and can pull its centre too, which comes out at −3.87 eV, so neither is given as a value.", "The remaining notes are on the crystal's structure and ground state.", "The crystal's relaxation moved far from the starting structure."]}, "run_times": {"this_property": ["Our DFT code, r²SCAN+rVV10 single point with density of states (12 atoms, 48 k-points, 504-point k-mesh for the density of states): 58 s on 16 vCPUs (Intel Xeon)."]}}